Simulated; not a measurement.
{"formula": "KMgScCl6", "space_group": "P-31c", "property": "Bader charges", "method": {"name": "r²SCAN+rVV10, with Bader's analysis of the density", "program": "our DFT code", "known_error": "In our tests on over 100 crystals, our DFT code's and VASP's mean charges of an element differed by 0.01 e in the median, and by about 0.3 e at most, in perchlorates, where our DFT code's match a calculation with all the electrons."}, "notes": ["A Bader charge is not an oxidation state: in a salt it's usually smaller, and in an alloy it also counts how the atoms share the space.", "Our own script averages the atoms' charges, and gives any maximum of the density on a bond between two like atoms of a non-metal or metalloid to those atoms.", "The remaining notes are on the crystal's structure and ground state.", "The gap of a halide in r²SCAN+rVV10 is typically 25 to 35% too narrow, by our tests."], "values": {"mean_charges_e": {"K": 0.88, "Mg": 1.74, "Sc": 2.03, "Cl": -0.77}, "mean_basin_volumes_Å3": {"K": 21.6, "Mg": 5.5, "Sc": 9.6, "Cl": 33.6}}, "structure": {"cell": {"a": 6.478, "c": 13.387}, "sites": [["K", "2b", 0, 0, 0], ["Mg", "2c", "1/3", "2/3", 0.25], ["Sc", "2d", "2/3", "1/3", 0.25], ["Cl", "12i", 0.0008, 0.3717, 0.6435]], "relaxed_in": "r²SCAN+rVV10", "starting_structure": "a calculated one from the Alexandria database"}, "ground_state": {"method": "r²SCAN+rVV10", "program": "our DFT code", "energy_above_hull_meV_per_atom": 0, "magnetic_order": "none"}, "notes_on_the_results": {"notes": ["The basins leave out 2% of the cell, where the density is under 0.001 electrons per bohr³."]}, "run_times": {"this_property": ["Our DFT code, r²SCAN+rVV10 single point with Bader charges (18 atoms, 108 k-points): 13 s on 16 vCPUs (Intel Xeon)."]}}